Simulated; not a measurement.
{"formula": "NaLaGa4", "space_group": "P-6m2", "property": "electric field gradients and quadrupole couplings", "method": {"name": "r²SCAN", "program": "dft", "known_error": "In our tests on 74 crystals, 83 quadrupole couplings of various elements lay typically 10% from the measured ones, and within 25% four times in five, though small ones can be far off."}, "notes": ["The gradients are for atoms at rest. Vzz is the tensor's principal value of largest size. A coupling is the size of eQVzz/h, for the isotope's tabulated quadrupole moment Q (Stone, IAEA, INDC(NDS)-0833, 2021). A site's number counts its element's sites in the structure's order."], "caution": "Some of these results are doubtful; see the notes after them.", "structure": {"cell": {"a": 4.47, "c": 7.347}, "sites": [["Na", "1a", 0, 0, 0], ["La", "1b", 0, 0, 0.5], ["Ga", "2h", "1/3", "2/3", 0.1907], ["Ga", "2i", "2/3", "1/3", 0.2711]], "relaxed_in": "r²SCAN", "starting_structure": "a calculated one from the Alexandria database"}, "values": {"sites": {"Na": {"Vzz_1e21_V_per_m2": 0.07, "asymmetry": 0.0, "isotope": "23Na", "quadrupole_coupling_size_MHz": 0.176, "highest_NQR_line_MHz": 0.088}, "La": {"Vzz_1e21_V_per_m2": 3.05, "asymmetry": 0.0, "isotope": "139La", "quadrupole_coupling_size_MHz": 15.2, "highest_NQR_line_MHz": 3.26}, "Ga1": {"Vzz_1e21_V_per_m2": 0.84, "asymmetry": 0.0, "Vzz_axis": "along c (towards a neighbouring Ga)", "isotope": "69Ga", "quadrupole_coupling_size_MHz": 3.47, "highest_NQR_line_MHz": 1.73}, "Ga2": {"Vzz_1e21_V_per_m2": 8.15, "asymmetry": 0.0, "Vzz_axis": "along c", "isotope": "69Ga", "quadrupole_coupling_size_MHz": 33.7, "highest_NQR_line_MHz": 16.9}}}, "ground_state": {"method": "r²SCAN", "program": "dft", "energy_above_hull_meV_per_atom": 5, "magnetic_order": "none"}, "notes_on_the_results": {"notes": ["By Löwdin's projections, Ga1's p orbital along the axis of Vzz holds 0.77 electrons, and the two across it 0.77 each on average; Ga2's p orbital along the axis of Vzz holds 0.61 electrons, and the two across it 0.78 each on average. These counts move charge from anions to cations, so they compare only between sites with like neighbours, and to about 0.03 electron. In our tests an imbalance of under 0.2 electron followed the gradient poorly.", "At Na and La, a coarser mesh of k-points may change the gradient by up to a quarter, or by 0.04 × 10²¹ V/m² where it is small."]}, "run_times": {"this_property": ["r²SCAN single point with electric field gradients, 2 runs (6 atoms): 41 s (1,764 k-points) and 69 s (3,564 k-points) on 4 vCPUs (Intel Xeon).", "r²SCAN single point (6 atoms, 847 k-points): 24 s on 4 vCPUs (Intel Xeon).", "Together these used 8.9 vCPU-minutes."]}}